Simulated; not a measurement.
{"formula": "CuV2S4", "space_group": "Fd-3m", "property": "sound speeds, the Debye temperature, and rough estimates of the thermal conductivity", "method": {"name": "Christoffel's equation for sound, starting from the crystal as relaxed in RPBE", "program": "dft", "in_general": "The elastic constants, from strained cells in the ground state's own method, give the speeds and the Debye temperature. Cahill's model gives the conductivity of a glass, and Slack's formula a rough one for the crystal, with no scattering calculated and the anharmonicity guessed from Poisson's ratio. In our test on 51 measured crystals, with r²SCAN's elastic constants, Slack's was typically off by a factor of 2.6, either way. The ground state's own program gives the stresses. Our own scripts fit the elastic constants to them, and apply the published formulas.", "caveats": ["The ground state's runs didn't search the filling of the open d or f shell, so a state of lower energy, perhaps with a gap, may have been missed."]}, "values": {"longitudinal_sound_speed_of_a_polycrystal_in_km/s": null, "shear_sound_speed_of_a_polycrystal_in_km/s": null, "Debye_mean_of_the_sound_speeds_in_km/s": null, "highest_sound_speed_in_any_direction_in_km/s": null, "lowest_sound_speed_in_any_direction_in_km/s": null, "acoustic_impedance_of_a_polycrystal_in_MRayl": null, "Debye_temperature_from_the_elastic_constants_in_K": null, "least_lattice_thermal_conductivity_at_300_K_by_Cahill's_model_in_W/(m_K)": null, "lattice_thermal_conductivity_at_300_K_by_Slack's_formula_in_W/(m_K)": null}, "structure": {"origin_choice": 2, "cell": {"a": 9.99}, "sites": [["Cu", "8a", 0.125, 0.125, 0.125], ["V", "16d", 0.5, 0.5, 0.5], ["S", "32e", 0.2567, 0.2567, 0.2567]], "relaxed_in": "RPBE", "starting_structure": "a calculated one from the Materials Project"}, "notes_on_the_results": {"notes": ["Sound, from the elastic constants by the DFT code's RPBE: not settled. A strained cell lies 0.8 meV per atom lower than it would if its stress were linear in the strain, so the stresses give no reliable elastic constants. That can happen where a strain lets an open shell's orbitals or spins settle into another state, or where the crystal is near an instability."]}, "run_times": {"this_calculation": ["RPBE relaxation in a fixed cell for the elastic constants, 3 runs (14 atoms, 10×10×10 k-mesh, spin-polarised): from 31 s (2 steps) to 3.4 min (5 steps) on 16 vCPUs, summing to 6.8 min."]}}